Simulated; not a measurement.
{"formula": "K6OBr3", "space_group": "R-3c", "property": "band gap", "method": {"name": "HSE06, without phonons or spin–orbit coupling", "program": "dft", "known_error": "We have no test on such magnets, and in our tests on 44 magnetic insulators of 3d metals HSE06 missed the measured gap by 0.7 eV on average."}, "notes": ["Coordinates of k are in the reciprocal axes of the conventional cell.", "The remaining notes are on the crystal's structure and ground state.", "r²SCAN+rVV10 can choose the wrong magnetic order, or give one to a crystal that really has none."], "caution": "The crystal's structure or ground state is in some doubt; see the notes after the results.", "values": {"band_gap_eV": 0.73, "gap_type": "indirect", "valence_top_at": "zone-boundary point k = (0, 1, 0.5)", "conduction_bottom_at": "Γ", "least_direct_gap_eV": 1.0, "least_direct_gap_at": "zone-boundary point k = (0.5, 0, 0.5)"}, "structure": {"cell": {"a": 12.509, "c": 14.938}, "sites": [["K", "36f", 0.0241, 0.1768, 0.3987], ["O", "6b", 0, 0, 0], ["Br", "18e", 0.3724, 0, 0.25]], "relaxed_in": "r²SCAN+rVV10", "starting_structure": "a calculated one from the Alexandria database"}, "ground_state": {"method": "r²SCAN+rVV10", "program": "dft", "energy_above_hull_meV_per_atom": 18, "band_gap_eV": 0.61, "magnetic_order": "antiferromagnetic"}, "notes_on_the_results": {"notes": ["The remaining notes are on the crystal's structure and ground state.", "Each spin is spread over several atoms or lies between them. The spin density's absolute value adds up to 0.90 μB per formula unit, and the moments within atomic spheres, without their signs, to 0.06. The state that counts as parallel spins has a net moment of 0.99 μB per formula unit.", "In rougher runs, whose k-points may differ, another magnetic order lies only 0.9 meV per K above the one that is given, and has a gap in r²SCAN+rVV10 that is about 0.3 eV narrower."]}, "run_times": {"this_property": ["HSE06 single point with band energies (20 atoms, 3×3×3 k-mesh, bands at 3 k-points, spin-polarised): 82 s on 32 vCPUs (Intel Xeon)."]}}